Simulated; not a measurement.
{"formula": "LuGa3", "space_group": "Pm-3m", "property": "Bader charges", "method": {"name": "r²SCAN, with Bader's analysis of the density", "program": "our DFT code", "known_error": "In our tests on over 100 crystals, our DFT code's and VASP's mean charges of an element differed by 0.01 e in the median, and by about 0.3 e at most, in perchlorates, where our DFT code's match a calculation with all the electrons."}, "notes": ["A Bader charge is not an oxidation state: in a salt it's usually smaller, and in an alloy it also counts how the atoms share the space.", "Our own script averages the atoms' charges, and gives any maximum of the density on a bond between two like atoms of a non-metal or metalloid to those atoms.", "Electrons between the atoms, as in an electride, count as an atom's unless the density has a maximum there."], "structure": {"cell": {"a": 4.163}, "sites": [["Lu", "1a", 0, 0, 0], ["Ga", "3c", 0, 0.5, 0.5]], "relaxed_in": "r²SCAN", "starting_structure": "a measured one from the Crystallography Open Database"}, "values": {"mean_charges_e": {"Lu": 1.43, "Ga": -0.48}, "mean_basin_volumes_Å3": {"Lu": 14.6, "Ga": 19.2}}, "ground_state": {"method": "r²SCAN", "program": "our DFT code", "energy_above_hull_meV_per_atom": 0, "magnetic_order": "none"}, "run_times": {"this_property": ["Our DFT code, r²SCAN single point with Bader charges (4 atoms, 2,916 k-points): 12 s on 4 vCPUs (AMD EPYC)."]}}